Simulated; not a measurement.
{"formula": "Ca3Zn4In2", "space_group": "C2/m", "property": "electric field gradients and quadrupole couplings", "method": {"name": "r²SCAN", "program": "dft", "known_error": "In our tests on 74 crystals, 83 quadrupole couplings of various elements lay typically 10% from the measured ones, and within 25% four times in five, though small ones can be far off."}, "notes": ["The gradients are for atoms at rest. Vzz is the tensor's principal value of largest size. A coupling is the size of eQVzz/h, for the isotope's tabulated quadrupole moment Q (Stone, IAEA, INDC(NDS)-0833, 2021). A site's number counts its element's sites in the structure's order.", "Spin–orbit coupling is left out, which can move the gradients at and beside In. In our tests it moved some heavy elements' by next to nothing, and Bi's in Bi₂Se₃ by over half."], "caution": "Some of these results are doubtful; see the notes after them.", "values": {"sites": {"Ca1": {"Vzz_1e21_V_per_m2": 0.46, "asymmetry": 0.31, "isotope": "43Ca", "quadrupole_coupling_size_MHz": 0.456, "highest_NQR_line_MHz": 0.097}, "Ca2": {"Vzz_1e21_V_per_m2": 0.23, "asymmetry": 0.77, "isotope": "43Ca", "quadrupole_coupling_size_MHz": 0.227, "highest_NQR_line_MHz": 0.046}, "Zn1": {"Vzz_1e21_V_per_m2": 6.84, "asymmetry": 0.0, "isotope": "67Zn", "quadrupole_coupling_size_MHz": 20.2, "highest_NQR_line_MHz": 6.05}, "Zn2": {"Vzz_1e21_V_per_m2": 8.57, "asymmetry": 0.1, "isotope": "67Zn", "quadrupole_coupling_size_MHz": 25.3, "highest_NQR_line_MHz": 7.57}, "In": {"Vzz_1e21_V_per_m2": 16.0, "asymmetry": 0.17, "Vzz_axis": "at 88° to its shortest bond (to Zn)", "isotope": "115In", "quadrupole_coupling_size_MHz": 298, "highest_NQR_line_MHz": 49.5}}}, "structure": {"cell": {"a": 10.972, "b": 4.628, "c": 8.861, "beta": 113.18}, "sites": [["Ca", "2a", 0, 0, 0], ["Ca", "4i", 0.3464, 0, 0.32], ["Zn", "4i", 0.0738, 0, 0.4157], ["Zn", "4i", 0.2756, 0, 0.9492], ["In", "4i", 0.3671, 0, 0.7034]], "relaxed_in": "r²SCAN", "starting_structure": "a calculated one from the Alexandria database"}, "ground_state": {"method": "r²SCAN", "program": "dft", "energy_above_hull_meV_per_atom": 20, "magnetic_order": "none"}, "notes_on_the_results": {"notes": ["By Löwdin's projections, In's p orbital along the axis of Vzz holds 0.94 electrons, and the two across it 1.12 each on average. These counts move charge from anions to cations, so they compare only between sites with like neighbours, and to about 0.03 electron. In our tests an imbalance of under 0.2 electron followed the gradient poorly.", "At Ca1, Ca2, Zn1 and Zn2, a coarser mesh of k-points may change the gradient by up to a quarter, or by 0.04 × 10²¹ V/m² where it is small."]}, "run_times": {"this_property": ["r²SCAN single point with electric field gradients, 2 runs (9 atoms): 18 s (980 k-points) and 30 s (1,920 k-points) on 16 vCPUs (AMD EPYC).", "r²SCAN single point (9 atoms, 480 k-points): 15 s on 16 vCPUs (AMD EPYC).", "Together these used 17 vCPU-minutes."]}}